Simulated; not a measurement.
{"formula": "AgMnV2O7", "space_group": "C2", "property": "magnetocrystalline anisotropy and orbital moments", "method": {"name": "r²SCAN with spin–orbit coupling, in the projected form, by second variation", "program": "dft", "known_error": "Our tests hardly cover such a crystal, and so don't give its error. r²SCAN has no unique form for spins that can tilt. On 60 random magnets with small cells, in the DFT code but with older PAW data and coarser k-meshes, the spin–orbit part in its multicollinear form, which we trust less, differed from the projected form's by a median of 21%, and had the other sign for 6. In the projected form, second variation came within 10% of self-consistent runs for 56 of the 58 of those that had both."}, "notes": ["The anisotropy field is 2K/M, the magnetic hardness is √(K/μ₀M²), and the bound on the energy product is for a coercivity as large as that field.", "None of the insulators with first-row d³ or high-spin d⁵ ions that we set against measurement had a measured anisotropy over 0.3 meV per magnetic atom. Where the calculated one was larger, PBE and r²SCAN have differed by as much as a factor of two or three.", "The anisotropy is for 0 K, and includes the dipolar energy. We haven't tested the orbital moments against measurements.", "The remaining notes are on the crystal's structure and ground state.", "In our tests on oxides, the gap in r²SCAN with a U missed measured ones by 0.5 eV on average, and was about as often too wide as too narrow.", "r²SCAN+U can choose the wrong magnetic order, or give one to a crystal that really has none."], "caution": "Some of these results are doubtful; see the notes after them.", "structure": {"cell": {"a": 7.399, "b": 8.299, "c": 4.862, "beta": 106.3}, "sites": [["Ag", "2a", 0, 0, 0], ["Mn", "2a", 0, 0.3985, 0], ["V", "4c", 0.2032, 0.7388, 0.4173], ["O", "2b", 0, 0.8189, 0.5], ["O", "4c", 0.1216, 0.2264, 0.2638], ["O", "4c", 0.1472, 0.5561, 0.257], ["O", "4c", 0.2299, 0.3659, 0.802]], "relaxed_in": "r²SCAN+U (U = 1.7 eV on Mn and 1 eV on V)", "starting_structure": "a calculated one from the Open Quantum Materials Database"}, "values": {"anisotropy_constant_MJ_per_m3": 0.75, "anisotropy_energy_meV_per_magnetic_atom": 0.67, "easy_axis": "[1 0 −1]", "direction_is_clear_of_the_known_error": null, "anisotropy_field_T": 5.8, "magnetic_hardness_parameter": 2.99, "bound_on_the_energy_product_kJ_per_m3": 21, "spin_magnetisation_T": 0.33, "orbital_moments_μB": {"spins along [1 0 −1]": {"Ag": 0.005, "Mn": -0.025, "V": -0.002}, "spins along [0.53 0 1]": {"Ag": 0.002, "Mn": -0.005, "V": -0.001}}}, "ground_state": {"method": "r²SCAN+U", "program": "dft", "energy_above_hull_meV_per_atom": 10, "magnetic_order": "ferromagnetic"}, "notes_on_the_results": {"notes": ["These values may be far off, even in sign, since it is an insulator whose Mn has 4 of one spin's d orbitals, and none of the other's, over 80% full.", "Spin–orbit coupling is added to the collinear state by second variation. In r²SCAN the spin moments within atomic spheres are Mn 3.27, V 0.07 μB. This calculation leaves out the U, so its moments and gap differ from the ground state's. Without spin–orbit coupling, and on a rough k-mesh, the gap is about 0.6 eV.", "The easiest direction comes out as [1 0 −1]. Spins along [0.53 0 1] cost 0.67 meV per magnetic atom more, and along b, the hardest, 0.69. The barrier between the first two is K = 0.75 MJ/m³.", "In meV per magnetic atom, the energy along [0.53 0 1] less that along [1 0 −1] is made of +0.67 from spin–orbit coupling in second variation and +0.00 from the dipolar fields between the atoms (without a sample's shape). Half the change in each element's spin–orbit energy is Ag −0.01, Mn +0.68, V +0.02, O −0.02. That splits what two elements cause together equally between them, and would add up to the first part if second order were exact.", "Orbital moments are means over a site's atoms, projected on orthogonalised (Löwdin) atomic orbitals, in second variation, and positive where parallel to the atom's spin.", "The dipolar part is summed over the spin density of the run without spin–orbit coupling. It leaves out each atom's field on itself, taking an atom to be all the points that lie nearest to it. With touching spheres as the atoms, it would be +0.02 meV per magnetic atom, in place of +0.00.", "In its projected form, r²SCAN sees the spin density only along the direction that is being tested, so a tilt of the spins away from that direction has no exchange field.", "The finest k-mesh has 1,024 points, with a smearing of 0.05 eV. The directions are compared by their free energies at that smearing. The PAW data and the cutoff, of 594 eV, are the defaults of the DFT code."]}, "run_times": {"this_property": ["r²SCAN single point (11 atoms, 128 k-points, spin-polarised): 82 s on 4 vCPUs (Intel Xeon).", "NumPy and SciPy, dipolar sum over the spin density: 14 s on 4 vCPUs (Intel Xeon).", "r²SCAN single point with force-theorem magnetic anisotropy, continued from the converged state (11 atoms, 128 k-points, 1,024-point k-mesh for the non-self-consistent bands, spin-polarised): 10 min on 4 vCPUs (Intel Xeon).", "Together these used 47 vCPU-minutes."]}}